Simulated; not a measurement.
{"formula": "ZrSe2S", "space_group": "P2_1/m", "property": "refractive index and optical absorption", "method": {"name": "r²SCAN+rVV10 by independent particles, moved to HSE06's gap, without excitons, local fields, phonons or spin–orbit coupling", "program": "dft", "known_error": "In our tests on 54 crystals with direct gaps over 1.2 eV, it missed the refractive index measured below the gap by 3% on average, while Abbe numbers were about a quarter too high, and absorption near the edge was often only half the measured."}, "notes": ["Local fields would lower the index and the absorption most for light polarised perpendicular to its layers. In our tests on four layered semiconductors, that index less the one within the layers was 0.2 to 0.6 too high, so a large birefringence may be half the real one, and a small one many times too small or of the wrong sign.", "The onsets share the error of HSE06's gap. In our tests on 150 semiconductors to which it gave 1 to 4 eV, HSE06 missed the measured gap by 0.3 eV on average, and was up to about 1 eV too narrow in ionic ones.", "Coordinates of k are in the reciprocal axes of the conventional cell."], "caution": "Some of these results are doubtful; see the notes after them.", "structure": {"cell": {"a": 5.341, "b": 3.728, "c": 9.595, "beta": 100.37}, "sites": [["Zr", "2e", 0.2014, 0.25, 0.342], ["Se", "2e", 0.0626, 0.25, 0.8388], ["Se", "2e", 0.7344, 0.25, 0.4454], ["S", "2e", 0.6404, 0.25, 0.8118]], "relaxed_in": "r²SCAN+rVV10", "starting_structure": "a calculated one from the Open Quantum Materials Database"}, "values": {"refractive_index_at_long_wavelengths": 2.95, "electronic_permittivity": 8.69, "refractive_index_at_589_nm": 3.36, "refractive_index_at_589_nm_by_polarisation": {"perpendicular to the ab plane": 3.09, "along b": 3.34, "along a": 3.72}, "birefringence_at_long_wavelengths": 0.394, "birefringence_at_589_nm": 0.63, "abbe_number": null, "onset_of_direct_absorption_at_1_per_μm_eV": 1.77, "onset_above_band_gap_eV": 0.51, "onset_of_direct_absorption_at_10_per_μm_eV": 2.2, "direct_absorption_at_589_nm_per_μm": 8.0, "efficiency_of_an_ideal_solar_cell_0.5_μm_thick_by_direct_absorption_percent": 18.7}, "ground_state": {"method": "r²SCAN+rVV10", "program": "dft", "energy_above_hull_meV_per_atom": 45, "magnetic_order": "none"}, "notes_on_the_results": {"notes": ["Every transition is moved up by 0.40 eV, which makes the least direct gap 1.34 eV, as in HSE06. The band gap in HSE06 is 1.26 eV, and without phonons nothing is absorbed between the two.", "The transition across r²SCAN+rVV10's least direct gap, at the zone-boundary point k = (0, 0, 0.5), is forbidden or nearly so: its Kane energy 2|p|²/m is under 0.01 eV. The first transition at that point whose mean Kane energy is 1 eV or more lies 0.63 eV higher.", "Direct absorption that is under 1 per μm, but can still matter in a thick piece, begins at the least direct gap of 1.34 eV.", "Some polarisation reaches 1 per μm at 1.75 eV, and at 2.11 eV all of them do, a spread of 0.35 eV. The first polarisation lies along b and the last nearly perpendicular to the ab plane, 90° apart.", "Up to 8 eV, the mean ε₂, smoothed by 0.1 eV, has a peak of 14 at 4.6 eV.", "Light of 589 nm lies above the direct gap, so the index there is the real part of a complex one, which we haven't tested and which can change fast with the wavelength. The mean index doesn't rise from 656 nm to 486, where it is 3.47 and 3.23, so it has no Abbe number.", "Sunlight (AM1.5G) offers 37.0 mA/cm² above the band gap of 1.26 eV, of which a film 500 nm thick on a mirror, with no reflection at its front, absorbs 21.4 by direct transitions. With only the radiative loss of a perfect absorber with that gap, a film's efficiency would be 18.7%.", "Spin–orbit coupling, which is left out, narrows the band gap by 0.05 eV, and may move the onsets by as much.", "The remaining notes are on the crystal's structure and ground state.", "The crystal lies 45 meV per atom above another structure of this formula, one from OQMD in space group P2_1/m too but with its atoms arranged differently.", "At its size, the gap in r²SCAN+rVV10 is typically 20 to 40% too narrow, by our tests, and can be under half the real one."]}, "run_times": {"this_property": ["HSE06 single point with band energies (8 atoms, 80 k-points, bands at 4 k-points): 23 s on 16 vCPUs (AMD EPYC).", "r²SCAN+rVV10 single point with independent-particle optics (8 atoms, 180 k-points, 90-point k-mesh for the optics, 96 bands, k·p interpolation between the k-points): 49 s on 4 vCPUs (AMD EPYC).", "r²SCAN+rVV10 single point with independent-particle optics (8 atoms, 180 k-points, 1 k-point for the optics, 23 empty bands): 26 s on 4 vCPUs (AMD EPYC).", "Together these used 11 vCPU-minutes."]}}